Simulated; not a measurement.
{"formula": "TaCo2", "space_group": "Fd-3m", "property": "electric field gradients and quadrupole couplings", "method": {"name": "r²SCAN", "program": "dft", "known_error": "In our tests on 74 crystals, none a known magnet or with a U, 83 quadrupole couplings lay typically 10% from the measured ones, but small ones can be far off, and in four salts with nearly degenerate d orbitals Fe's Mössbauer splittings were mostly 1.6 to 3 times too large."}, "notes": ["The gradients are for atoms at rest. Vzz is the tensor's principal value of largest size. A coupling is the size of eQVzz/h, for the isotope's tabulated quadrupole moment Q (Stone, IAEA, INDC(NDS)-0833, 2021).", "Spin–orbit coupling is left out, which can move the gradients at and beside Ta. In our tests it moved some heavy elements' by next to nothing, and Bi's in Bi₂Se₃ by over half.", "The gradients are those of the magnetic state, whose order, uneven filling of the orbitals or slight distortion can give a site a gradient or an asymmetry that the structure's symmetry forbids. Where it makes a site's atoms differ, the largest is given. An NQR line leaves out the hyperfine field of that order, which would split it.", "The remaining notes are on the crystal's structure and ground state.", "A real form can lie above another if it is made at high pressure or temperature. DFT can also misrank two forms, as r²SCAN puts rutile above anatase, and hcp Co above bcc.", "r²SCAN puts the magnetic metals Cr, Fe and Co too low in energy beside many of their compounds, so one that has been made can seem unstable, most of all where that element is among its competing phases.", "r²SCAN can give a metal moments that are too large, or that the real one lacks, and can choose the wrong order."], "caution": "The crystal's structure or ground state is in some doubt; see the notes after the results.", "structure": {"origin_choice": 2, "cell": {"a": 6.754}, "sites": [["Ta", "8a", 0.125, 0.125, 0.125], ["Co", "16d", 0.5, 0.5, 0.5]], "relaxed_in": "r²SCAN", "starting_structure": "a measured one from the Crystallography Open Database"}, "values": {"sites": {"Ta": {"Vzz_1e21_V_per_m2": 0.0}, "Co": {"Vzz_1e21_V_per_m2": -3.67, "asymmetry": 0.0, "Vzz_axis": "along ⟨111⟩", "isotope": "59Co", "quadrupole_coupling_size_MHz": 37.2, "highest_NQR_line_MHz": 7.98}}}, "ground_state": {"method": "r²SCAN", "program": "dft", "energy_above_hull_meV_per_atom": 34, "magnetic_order": "ferromagnetic"}, "notes_on_the_results": {"notes": ["By Löwdin's projections, Co's d orbitals hold 7.75 electrons, and dxy + dx²−y² − (dxz + dyz)/2 − dz² is −0.03, with z along the axis of Vzz. These counts move charge from anions to cations, so they compare only between sites with like neighbours, and to about 0.03 electron. A positive imbalance makes Vzz more positive, but uneven p orbitals, which aren't counted, often outweigh it.", "The remaining notes are on the crystal's structure and ground state.", "Another structure of this formula, one built by analogy in space group I4/mmm, lies 12 meV per atom below the crystal."]}, "run_times": {"this_property": ["r²SCAN single point with electric field gradients, 2 runs (6 atoms, spin-polarised): 25 s (13×13×13 k-mesh) and 42 s (17×17×17 k-mesh) on 4 vCPUs (AMD EPYC).", "r²SCAN single point (6 atoms, 11×11×11 k-mesh, spin-polarised): 19 s on 4 vCPUs (AMD EPYC).", "Together these used 5.7 vCPU-minutes."]}}